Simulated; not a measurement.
{"material": "amorphous Ta₆₂Mg₃₈ oxide", "family": "amorphous high-κ oxides", "design": {"base": "Ta", "second": "Mg", "second_percent": 38, "third": null, "third_percent": 0, "fourth": null, "fourth_percent": 0, "nitrogen": 0}, "nominal_atomic_percent": {"Mg": 12.97, "O": 65.87, "Ta": 21.16}, "method": "One cell of this glass, which learned potentials quenched from the melt and DFT then relaxed. One cell's values scatter about the glass's. Springs kept the hot anions from pairing. So fast a quench leaves more disorder than a real glass has, and the composition may really crystallise or unmix. VASP then calculated the cells in r²SCAN+rVV10 at one k-point, without spin. A cell counts as relaxed if no force is over 0.15 eV/Å. A learned potential proposes how the ions follow a strain or a field, and directions in which it slides are pinned. That can leave one cell's modulus a fifth too high. The moduli are Voigt's averages, an upper bound. Neighbours are counted within 1.32 times the cation's usual distance to its three nearest anions, and their means are over the cations. The mean bond length averages each kind of bond's median. The formation energy is from the elements' crystals and molecules, whose runs had their own cutoff and k-meshes, with no correction. The electrons' responses are plain r²SCAN's. The spectrum is of independent electrons on a finer mesh, with the empty bands raised by HSE06's shift. Tauc's line is fitted where α is 30,000 to 200,000 per cm, and no gap is given where it ends well below the cells' lowest transitions. The index is at 633 nm, from ε∞ in a finite field, with that spectrum's dispersion.", "check_against_measurements": {"summary": "Against measurements on dense films and bulk glasses of oxides and oxynitrides, this method's mean error, and its root-mean-square error in a change, were: density 1% low and 5% (45 cases); Young's modulus 18% low and 21% (29 cases); index 1% high and 3% (34 cases); dielectric constant κ 3% low and 37% (76 cases); Tauc gap 13% low and 23% (31 cases, and 1 with no value). Over amorphous materials of all sorts, they were 1% high and 2% for 50 bond lengths, and 1% high and 13% for 53 coordination numbers. No formation energy or thermal conductivity was compared.", "properties": {"density": {"bar": "met", "least_change_taken_as_resolved": "12%"}, "Young's modulus": {"bar": "missed, with an error in a change of 21% (23% among films), against a bar of 11% and 64% for predicting no change", "least_change_taken_as_resolved": "26%"}, "refractive index": {"bar": "missed, with an error in a change of 4.1% among films, against a bar of 3.5% and 19% for predicting no change", "least_change_taken_as_resolved": "7%"}, "dielectric constant κ": {"bar": "missed, with an error in a change of 37% (45% among films), against a bar of 15% and 90% for predicting no change", "least_change_taken_as_resolved": "57%"}, "Tauc gap": {"bar": "missed, with an error in a change of 23%, against a bar of 9% and 39% for predicting no change", "least_change_taken_as_resolved": "26%"}, "mean bond length": {"bar": "missed, with an error in a change of 2.7% among films, against a bar of 2% and 22% for predicting no change", "least_change_taken_as_resolved": "4%"}, "mean coordination number": {"bar": "missed, with an error in a change of 13% (15% among films), against a bar of 10% and 69% for predicting no change", "least_change_taken_as_resolved": "17%"}}}, "atoms_in_the_cell": {"Mg": 13, "O": 63, "Ta": 20}, "density_g_per_cm3": 6.639, "youngs_modulus_gpa": 96.969, "mean_coordination": 5.515, "mean_bond_length_angstrom": 1.999, "formation_energy_ev_per_atom": -3.024, "static_dielectric_constant": 14.996, "refractive_index": 1.953, "tauc_gap_ev": 4.986, "bulk_modulus_gpa": 87.808, "shear_modulus_gpa": 36.844, "electronic_dielectric_constant": 3.687, "hse06_gap_between_levels_at_gamma_ev": 4.995, "failures": [], "structure_from_the_learned_potential": {"cubic_cell_side_angstrom": 10.789, "positions_angstrom": {"Mg": [[3.781, 0.586, 3.157], [2.22, 3.375, 6.42], [7.7, 6.175, 0.081], [1.15, 5.503, 8.296], [10.435, 8.235, 7.299], [2.323, 10.224, 9.469], [10.21, 1.229, 0.47], [8.976, 3.854, 3.295], [8.075, 2.302, 9.653], [7.062, 5.75, 4.671], [4.88, 1.598, 7.921], [10.055, 0.302, 8.519], [1.066, 9.375, 2.246]], "O": [[6.631, 2.861, 0.581], [6.738, 6.365, 6.717], [8.932, 9.401, 3.492], [0.431, 5.775, 10.532], [9.362, 2.319, 4.611], [9.013, 5.64, 4.08], [0.183, 0.274, 4.407], [4.058, 7.675, 5.551], [3.599, 4.408, 1.937], [1.775, 9.031, 4.28], [10.783, 7.64, 2.405], [8.956, 1.797, 7.769], [3.663, 10.389, 5.174], [2.238, 1.63, 2.68], [2.8, 3.675, 4.495], [7.621, 7.693, 4.384], [2.734, 5.522, 6.973], [8.72, 2.027, 2.134], [8.726, 7.279, 7.662], [10.495, 7.691, 5.415], [5.065, 5.07, 8.385], [8.706, 0.449, 10.225], [4.848, 2.124, 3.521], [4.865, 7.771, 7.849], [6.309, 9.129, 6.101], [2.478, 9.62, 7.466], [1.477, 3.199, 0.628], [4.075, 2.809, 6.611], [1.581, 3.566, 8.351], [0.82, 0.931, 9.788], [6.292, 2.554, 8.832], [3.252, 9.679, 2.265], [8.244, 0.134, 5.422], [6.918, 7.747, 9.601], [10.484, 0.046, 1.937], [7.915, 3.985, 6.272], [6.858, 9.639, 0.675], [3.848, 3.397, 10.188], [5.426, 9.214, 3.48], [5.167, 10.534, 7.815], [5.191, 0.716, 1.615], [4.058, 9.812, 10.272], [1.667, 1.491, 6.261], [7.259, 0.402, 3.204], [6.034, 5.991, 3.029], [4.827, 7.725, 1.082], [10.096, 9.246, 9.391], [5.834, 5.413, 0.341], [6.289, 1.926, 5.952], [3.249, 1.219, 8.989], [9.791, 3.017, 10.455], [1.416, 8.93, 0.254], [7.789, 4.83, 9.268], [6.887, 3.409, 3.607], [9.038, 7.745, 0.203], [10.773, 10.14, 6.957], [7.812, 9.704, 8.273], [3.28, 6.867, 2.999], [8.873, 5.032, 1.32], [0.28, 4.036, 2.634], [5.169, 5.027, 5.339], [10.202, 5.056, 7.555], [0.848, 7.398, 8.651]], "Ta": [[5.061, 3.134, 5.08], [2.163, 3.426, 2.733], [4.49, 6.043, 6.883], [4.718, 6.008, 1.864], [5.558, 3.932, 9.888], [9.619, 7.428, 3.866], [7.1, 9.505, 4.389], [8.211, 1.976, 6.088], [1.366, 10.581, 5.794], [10.482, 4.355, 0.745], [6.595, 2.012, 2.278], [8.422, 5.291, 7.563], [2.086, 2.449, 9.706], [9.385, 0.558, 3.407], [4.928, 9.639, 1.007], [6.921, 8.076, 7.742], [0.158, 7.792, 10.368], [4.217, 9.427, 6.795], [8.172, 9.357, 10.146], [3.505, 8.469, 3.867]]}}, "structure_relaxed_by_dft": {"cubic_cell_side_angstrom": 10.733, "positions_angstrom": {"Mg": [[3.823, 0.538, 3.205], [2.126, 3.36, 6.42], [7.674, 6.053, 0.092], [1.161, 5.512, 8.424], [10.53, 7.957, 7.143], [2.284, 10.099, 9.416], [10.094, 1.118, 0.359], [8.896, 3.832, 3.227], [8.025, 2.334, 9.564], [7.035, 5.694, 4.615], [4.842, 1.603, 7.873], [9.821, 0.145, 8.419], [1.153, 9.468, 2.212]], "O": [[6.568, 2.885, 0.565], [6.747, 6.353, 6.702], [8.888, 9.353, 3.359], [0.496, 5.697, 10.571], [9.286, 2.319, 4.554], [8.979, 5.632, 3.943], [0.117, 0.226, 4.442], [4.057, 7.653, 5.518], [3.628, 4.305, 1.955], [1.772, 8.999, 4.258], [0.017, 7.673, 2.144], [8.872, 1.768, 7.7], [3.649, 10.372, 5.141], [2.223, 1.525, 2.769], [2.838, 3.624, 4.508], [7.659, 7.649, 4.377], [2.693, 5.606, 7.027], [8.654, 2.065, 2.096], [8.741, 7.283, 7.577], [10.507, 7.603, 5.218], [5.051, 5.103, 8.377], [8.464, 0.486, 10.193], [4.838, 2.113, 3.498], [4.878, 7.781, 7.803], [6.296, 9.092, 6.022], [2.491, 9.539, 7.418], [1.5, 3.077, 0.673], [3.999, 2.86, 6.646], [1.517, 3.561, 8.322], [0.759, 0.877, 9.657], [6.242, 2.578, 8.76], [3.242, 9.633, 2.254], [8.182, 0.134, 5.357], [6.854, 7.774, 9.512], [10.48, 0.132, 1.93], [7.921, 4.008, 6.187], [6.82, 9.467, 0.826], [3.775, 3.373, 10.103], [5.387, 9.163, 3.447], [5.242, 10.497, 7.765], [5.156, 0.718, 1.588], [4.097, 9.798, 10.147], [1.601, 1.464, 6.273], [7.229, 0.419, 3.149], [5.964, 6.089, 3.029], [4.646, 7.667, 1.028], [10.046, 9.352, 9.793], [5.809, 5.394, 0.354], [6.197, 1.972, 5.921], [3.206, 1.181, 8.903], [9.788, 2.957, 10.341], [1.533, 8.93, 0.282], [7.823, 4.8, 9.201], [6.826, 3.465, 3.581], [8.914, 7.589, 0.211], [10.729, 9.914, 6.976], [7.963, 9.657, 8.22], [3.166, 6.771, 2.982], [8.843, 4.929, 1.326], [0.314, 3.962, 2.667], [5.148, 5.047, 5.33], [10.236, 5.162, 7.444], [0.753, 7.411, 8.78]], "Ta": [[4.908, 3.177, 5.057], [2.168, 3.323, 2.719], [4.464, 6.066, 6.875], [4.656, 5.971, 1.849], [5.486, 3.916, 9.84], [9.589, 7.401, 3.693], [7.087, 9.456, 4.308], [8.111, 1.993, 6.032], [1.341, 10.487, 5.794], [10.459, 4.249, 0.761], [6.533, 2.038, 2.259], [8.429, 5.301, 7.499], [2.015, 2.373, 9.623], [9.328, 0.601, 3.365], [4.883, 9.584, 0.983], [6.956, 8.108, 7.656], [0.162, 7.772, 10.569], [4.242, 9.411, 6.75], [8.093, 9.276, 10.172], [3.484, 8.38, 3.821]]}}, "run_times": ["melt and quench on the learned potential PET-MAD-S 1.6 (with VASP's single points, to correct its pressure), 6 runs (96 to 103 atoms): 3,627 to 8,147 s each on 4 vCPUs (AMD EPYC, Intel Xeon).", "r²SCAN+rVV10 relaxation in VASP, 6 runs (96 to 103 atoms): 409 to 1,597 s each on 16 vCPUs (AMD EPYC, Intel Xeon).", "r²SCAN response to a field in VASP, 4 runs (96 to 103 atoms): 780 to 2,538 s each on 16 vCPUs (AMD EPYC, Intel Xeon).", "r²SCAN+rVV10 force constants in VASP, 4 runs (96 to 103 atoms): 432 to 883 s each on 16 vCPUs (AMD EPYC, Intel Xeon).", "r²SCAN+rVV10 elastic constants in VASP, 6 runs (96 to 103 atoms): 751 to 1,763 s each on 16 vCPUs (AMD EPYC, Intel Xeon).", "HSE06 levels in VASP, 4 runs (96 to 103 atoms): 125 to 391 s each on 16 vCPUs (AMD EPYC).", "r²SCAN optical spectrum in VASP, 4 runs (96 to 103 atoms): 365 to 816 s each on 16 vCPUs (AMD EPYC, Intel Xeon)."]}